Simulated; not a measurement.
{"formula": "ZrNiAs2", "space_group": "P4/nmm", "property": "electric field gradients and quadrupole couplings", "method": {"name": "r²SCAN", "program": "our DFT code", "known_error": "In our tests on 74 crystals, 83 quadrupole couplings of various elements lay typically 10% from the measured ones, and within 25% four times in five, though small ones can be far off."}, "notes": ["The gradients are for atoms at rest. Vzz is the tensor's principal value of largest size. A coupling is the size of eQVzz/h, for the isotope's tabulated quadrupole moment Q (Stone, IAEA, INDC(NDS)-0833, 2021). A site's number counts its element's sites in the structure's order.", "The gradient at Ni is less sure than the known error says. In our repeats of gradients over 0.3 × 10²¹ V/m² that passed our other checks, our DFT code's and VASP's sizes differed by over a quarter at 17 of 48 sites of Ni and 12 of 44 of Ir, against 4% of all others."], "caution": "Some of these results are doubtful; see the notes after them.", "structure": {"origin_choice": 2, "cell": {"a": 3.8, "c": 9.01}, "sites": [["Zr", "2c", 0.25, 0.25, 0.2621], ["Ni", "2a", 0.75, 0.25, 0], ["As", "2b", 0.75, 0.25, 0.5], ["As", "2c", 0.25, 0.25, 0.843]], "relaxed_in": "r²SCAN", "starting_structure": "a calculated one from the Alexandria database"}, "values": {"sites": {"Zr": {"Vzz_1e21_V_per_m2": -1.96, "asymmetry": 0.0, "isotope": "91Zr", "quadrupole_coupling_size_MHz": 8.35, "highest_NQR_line_MHz": 2.5}, "Ni": {"Vzz_1e21_V_per_m2": 2.78, "asymmetry": 0.0, "isotope": "61Ni", "quadrupole_coupling_size_MHz": 10.9, "highest_NQR_line_MHz": 5.45}, "As1": {"Vzz_1e21_V_per_m2": -20.0, "asymmetry": 0.0, "Vzz_axis": "along c", "isotope": "75As", "quadrupole_coupling_size_MHz": 151, "highest_NQR_line_MHz": 75.4}, "As2": {"Vzz_1e21_V_per_m2": 2.03, "asymmetry": 0.0, "Vzz_axis": "along c", "isotope": "75As", "quadrupole_coupling_size_MHz": 15.3, "highest_NQR_line_MHz": 7.63}}}, "ground_state": {"method": "r²SCAN", "program": "our DFT code", "energy_above_hull_meV_per_atom": 27, "magnetic_order": "none"}, "notes_on_the_results": {"notes": ["By Löwdin's projections, As1's p orbital along the axis of Vzz holds 1.36 electrons, and the two across it 1.05 each on average; As2's p orbital along the axis of Vzz holds 1.29 electrons, and the two across it 1.30 each on average. These counts move charge from anions to cations, so they compare only between sites with like neighbours, and to about 0.03 electron. In our tests such counts followed large changes of a gradient, but not always those of about 10%.", "At Zr and Ni, a coarser mesh of k-points may change the gradient by up to a quarter, or by 0.04 × 10²¹ V/m² where it is small."]}, "run_times": {"this_property": ["Our DFT code, r²SCAN single point with electric field gradients (8 atoms, 2,904 k-points): 23 s on 16 vCPUs (AMD EPYC).", "Our DFT code, r²SCAN single point with electric field gradients (8 atoms, 1,440 k-points): 31 s on 4 vCPUs (AMD EPYC).", "Our DFT code, r²SCAN single point (8 atoms, 648 k-points): 23 s on 4 vCPUs (AMD EPYC).", "Together these used 9.7 vCPU-minutes."]}}